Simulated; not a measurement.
{"formula": "Ce6Mg23Sn", "space_group": "Fm-3m", "property": "a calculation that gave no result", "of": {"calculation": "small strains"}, "method": {"name": "small strains, for the crystal as relaxed in r²SCAN", "program": "The DFT code for the ground state"}, "notes": ["The remaining notes are on the crystal's structure and ground state.", "r²SCAN leaves the 4f electron of trivalent Ce at the Fermi level, which can make an insulator a metal. A partly filled 4f shell has several states in r²SCAN, and a calculation can end in one that is up to 0.1 eV per atom above the lowest.", "r²SCAN can give a metal moments that are too large, or that the real one lacks, and can choose the wrong order."], "caution": "The crystal's structure or ground state is in some doubt; see the notes after the results.", "structure": {"cell": {"a": 14.632}, "sites": [["Ce", "24e", 0.2837, 0, 0], ["Mg", "4a", 0, 0, 0], ["Mg", "24d", 0, 0.25, 0.25], ["Mg", "32f", 0.1234, 0.1234, 0.1234], ["Mg", "32f", 0.33, 0.33, 0.33], ["Sn", "4b", 0.5, 0.5, 0.5]], "relaxed_in": "r²SCAN", "starting_structure": "a measured one from the Crystallography Open Database"}, "ground_state": {"method": "r²SCAN", "program": "dft", "energy_above_hull_meV_per_atom": 0, "magnetic_order": "ferrimagnetic", "kind_of_order_is_decided_in_this_method": false}, "notes_on_the_results": {"notes": ["A strained cell's electrons did not reach self-consistency.", "The remaining notes are on the crystal's structure and ground state.", "The magnetic order is undecided, since the lowest states are too close to rank with confidence.", "A further run with spin–orbit coupling ended with markedly other moments than the ground state's, which may or may not be the coupling's doing."]}, "run_times": {"this_calculation": ["r²SCAN relaxation in a fixed cell for the elastic constants, with its SCF unconverged, 16 runs (30 atoms, 6×6×6 k-mesh, spin-polarised): 24 min to 2.3 h each on 16 vCPUs, summing to 13 h."]}}